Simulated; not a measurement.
{"material": "CoSi₂ on α-Ga₂O₃(11-20)", "family": "contacts to zinc oxide and gallium oxide", "design": {"semiconductor": "alpha-Ga2O3", "face": "(11-20)", "contact": "CoSi2"}, "name": "CoSi₂ on α-Ga₂O₃(11-20)", "semiconductor": "alpha-Ga2O3", "semiconductor_face": "(11-20)", "contact": "CoSi2", "contact_structure": "fluorite type", "contact_space_group": "Fm-3m", "spin": "none, so any magnetic order is left out", "terminating_element": null, "segregated_element": null, "method": "Periodic cells of alternating semiconductor and contact, each with two interfaces and its own orientation of the contact, which takes the strain. The learned potential PET-MAD chose each cell's endings and arrangement. Our DFT code then relaxed all but the semiconductor's middle in r²SCAN (PAW, 480 eV). A barrier joins r²SCAN's Fermi level to the bulk's HSE06 band edges through the electrostatic potential in that middle, with spin–orbit coupling in the valence edge. It and the interface energy are means of the cell's two interfaces. The interface energy is against the bulk semiconductor and the strained contact, whose strain energy is the learned potential's, at the chemical potentials given, which are in the middle of any range that is left free, and against the pure element for any added atoms. That with no reservoir has each cell at the potentials that favour it least, of those that the two crystals allow. A relaxation has settled once its forces are under 0.12 eV/Å and the next step promises under 0.03 eV, or once they are under 0.35 eV/Å and two steps have gained under 0.03 eV.", "check_against_measurements": {"summary": "This method failed its comparison with measurements on such contacts. Against published electron barriers of 28 contacts on ZnO and β-Ga₂O₃, it was 0.57 eV off (root mean square), and 0.28 eV too low on average. The difference between two contacts was 0.75 eV off, which is worse than the 0.25 eV of predicting none, as it makes barriers vary with the metal far more than measured ones do. Compounds and interface energies are unchecked. That comparison came before the search was made to favour stoichiometric faces, and a rerun of most of its cases was still worse than predicting none. The calculated gaps of ZnO and β-Ga₂O₃ are only 2.50 and 4.19 eV, against a measured 3.35 (as quoted in Allen's thesis, University of Canterbury, 2008) and 4.88 (as quoted by Mock et al., Physical Review B 96, 245205, 2017), so hole barriers are probably too low. So these values are this method's, and aren't known to be a real contact's.", "properties": {}}, "notes": ["every interface is clean and at 0 K; the search lets the outer 3 to 4 Å of each crystal mix, which for a reactive metal can take up most or all of the contact, as that may be only 11 Å thick", "the search is short and can miss the lowest arrangement, and the barriers have no image lowering or band bending", "the k-mesh is shifted to leave out the zone's centre, so states at a band's very edge aren't sampled; a negative barrier means that the Fermi level lies in the band, and its size is rough", "VASP supplied the band edges' small steps from the k-mesh to the true extrema, and the spin–orbit shift", "in choosing the cells, any more or less O than a stoichiometric face has was priced at whichever end of the semiconductor's range of chemical potentials favours it least"], "caution": "Some of these results are doubtful; see the notes after them.", "electron_barrier_eV": 0.16, "hole_barrier_eV": 4.46, "hse06_band_gap_eV": 4.62, "interface_energy_J_per_m2": -0.35, "interface_energy_with_no_reservoir_J_per_m2": 1.38, "values_are": "means over the cells", "cells_without_a_result": 0, "barrier_standard_error_eV": 0.79, "barrier_standard_error_is": "from the difference between a cell's two interfaces", "chemical_potentials_against_the_elements_eV": {"Ga": -2.59, "O": -1.72, "Co": -0.62, "Si": -0.31}, "cells": [{"contact_face": "(110)", "contact_strains_percent": [3.2, -6.2], "area_angstrom2": 38.7, "formula": "Co13Ga33O54Si24", "electron_barrier_eV": 0.16, "hole_barrier_eV": 4.46, "interface_energy_J_per_m2": -0.35, "rough_electron_barriers_at_the_semiconductors_upper_and_lower_faces_from_the_field_in_its_middle_eV": [-0.62, 0.95], "k_mesh": [6, 4, 1], "largest_force_eV_per_angstrom": 0.078, "relaxation_settled": true, "thickest_mixed_layer_angstrom": 0.4, "contact_atoms": 37, "contact_atoms_over_3.6_angstrom_from_the_semiconductors": 18, "structure_from_the_learned_potential": {"lattice_angstrom": [[5.325, 0.0, 0.0], [0.659, 7.264, 0.0], [1.358, 3.114, 34.221]], "species": ["Si", "Co", "Co", "Si", "Si", "Co", "Co", "Si", "Si", "Si", "O", "O", "O", "O", "O", "O", "Ga", "Ga", "Ga", "Ga", "O", "O", "O", "O", "O", "O", "Ga", "Ga", "Ga", "Ga", "O", "O", "O", "O", "O", "O", "Ga", "Ga", "Ga", "Ga", "O", "O", "O", "O", "O", "O", "Ga", "Ga", "Ga", "Ga", "O", "O", "O", "O", "O", "O", "Ga", "Ga", "Ga", "Ga", "O", "O", "O", "O", "O", "O", "Ga", "Ga", "Ga", "Ga", "O", "O", "O", "O", "O", "O", "Ga", "Ga", "Ga", "Ga", "O", "O", "O", "O", "O", "O", "Ga", "Ga", "Ga", "Ga", "O", "O", "O", "O", "O", "O", "Si", "Si", "Ga", "Co", "Co", "Co", "Si", "Si", "Si", "Si", "Co", "Co", "Si", "Si", "Si", "Si", "Co", "Co", "Si", "Si", "Si", "Si", "Co", "Co", "Si", "Si", "Si", "Si"], "cartesian_positions_angstrom": [[2.645, 3.156, -13.33], [3.994, 5.106, -13.357], [1.122, 1.286, -13.3], [5.193, 3.202, -13.232], [5.581, 6.804, -13.067], [1.437, 4.935, -13.083], [3.744, 1.395, -12.891], [2.819, 6.868, -12.246], [2.174, 4.677, -10.982], [3.882, 2.24, -10.834], [2.557, 6.287, -10.608], [3.66, 3.931, -10.54], [5.287, 1.774, -10.141], [2.811, 1.655, -9.686], [1.262, 4.193, -9.689], [5.239, 6.404, -9.466], [4.624, 4.723, -8.776], [1.282, 2.462, -8.78], [1.656, 6.253, -8.671], [4.269, 0.834, -8.688], [4.812, 3.004, -7.985], [0.876, 0.717, -7.945], [3.129, 5.446, -7.846], [0.512, 5.421, -7.2], [2.137, 2.898, -7.054], [3.55, 0.679, -6.981], [4.042, 2.6, -6.279], [1.954, 4.635, -6.231], [4.351, 6.183, -6.204], [1.653, 1.064, -6.197], [3.852, 4.355, -5.502], [2.456, 6.541, -5.497], [5.484, 1.823, -5.273], [2.831, 1.826, -4.741], [1.195, 4.336, -4.505], [5.119, 6.549, -4.498], [1.357, 2.582, -3.738], [4.298, 1.05, -3.738], [4.627, 4.682, -3.738], [1.687, 6.214, -3.738], [0.873, 0.713, -2.982], [4.781, 2.919, -2.982], [3.157, 5.448, -2.76], [5.819, 5.448, -2.225], [3.536, 0.713, -2.003], [2.119, 2.919, -2.003], [4.349, 6.214, -1.246], [1.965, 4.682, -1.246], [1.635, 1.05, -1.246], [4.019, 2.582, -1.246], [3.865, 4.345, -0.489], [2.449, 6.551, -0.489], [5.49, 1.816, -0.267], [2.827, 1.816, 0.267], [1.203, 4.345, 0.489], [5.111, 6.551, 0.489], [1.357, 2.582, 1.246], [4.298, 1.05, 1.246], [4.627, 4.682, 1.246], [1.687, 6.214, 1.246], [0.873, 0.713, 2.003], [4.781, 2.919, 2.003], [3.157, 5.448, 2.225], [0.494, 5.448, 2.76], [3.536, 0.713, 2.982], [2.119, 2.919, 2.982], [4.349, 6.214, 3.738], [1.965, 4.682, 3.738], [1.635, 1.05, 3.738], [4.019, 2.582, 3.738], [3.863, 4.336, 4.514], [2.457, 6.557, 4.519], [5.495, 1.827, 4.771], [2.836, 1.833, 5.3], [1.208, 4.329, 5.529], [5.112, 6.543, 5.5], [4.323, 1.063, 6.202], [1.672, 6.224, 6.202], [4.64, 4.633, 6.207], [1.398, 2.559, 6.308], [0.872, 0.705, 7.052], [4.828, 2.926, 7.102], [3.127, 5.346, 7.198], [5.703, 5.443, 7.768], [3.506, 0.758, 7.928], [2.139, 2.918, 8.147], [4.228, 6.281, 8.577], [1.856, 4.778, 8.694], [4.014, 2.492, 8.758], [1.567, 0.955, 8.844], [2.513, 6.441, 9.396], [5.35, 1.493, 9.822], [3.909, 4.036, 10.051], [1.131, 4.155, 10.324], [5.015, 6.383, 10.389], [2.95, 1.571, 10.423], [4.386, 0.737, 11.012], [5.096, 4.777, 11.067], [2.499, 3.284, 11.32], [4.782, 0.772, 13.153], [5.12, 4.475, 13.29], [2.454, 4.344, 13.408], [1.332, 6.268, 13.36], [3.92, 6.338, 13.397], [0.936, 2.502, 13.442], [3.782, 2.598, 13.571], [2.613, 6.173, 15.275], [2.306, 2.611, 15.299], [1.029, 4.471, 15.34], [0.766, 0.812, 15.236], [3.491, 0.7, 15.245], [3.893, 4.361, 15.37], [4.798, 0.762, 17.112], [5.128, 4.388, 17.267], [3.911, 6.263, 17.195], [3.586, 2.636, 17.244], [1.027, 2.524, 17.221], [1.332, 6.157, 17.215], [2.29, 2.548, 19.18], [2.606, 6.248, 19.133], [0.71, 0.864, 19.033], [1.038, 4.447, 19.138], [3.858, 4.307, 19.133], [3.496, 0.716, 18.969]]}, "structure_relaxed_in_r2scan": {"lattice_angstrom": [[5.325, 0.0, 0.0], [0.659, 7.264, 0.0], [1.392, 3.124, 34.196]], "species": ["Si", "Co", "Co", "Si", "Si", "Co", "Co", "Si", "Si", "Si", "O", "O", "O", "O", "O", "O", "Ga", "Ga", "Ga", "Ga", "O", "O", "O", "O", "O", "O", "Ga", "Ga", "Ga", "Ga", "O", "O", "O", "O", "O", "O", "Ga", "Ga", "Ga", "Ga", "O", "O", "O", "O", "O", "O", "Ga", "Ga", "Ga", "Ga", "O", "O", "O", "O", "O", "O", "Ga", "Ga", "Ga", "Ga", "O", "O", "O", "O", "O", "O", "Ga", "Ga", "Ga", "Ga", "O", "O", "O", "O", "O", "O", "Ga", "Ga", "Ga", "Ga", "O", "O", "O", "O", "O", "O", "Ga", "Ga", "Ga", "Ga", "O", "O", "O", "O", "O", "O", "Si", "Si", "Ga", "Co", "Co", "Co", "Si", "Si", "Si", "Si", "Co", "Co", "Si", "Si", "Si", "Si", "Co", "Co", "Si", "Si", "Si", "Si", "Co", "Co", "Si", "Si", "Si", "Si"], "cartesian_positions_angstrom": [[2.608, 3.172, -13.326], [3.991, 5.14, -13.33], [1.064, 1.307, -13.288], [5.175, 3.231, -13.204], [5.568, 6.828, -13.052], [1.431, 4.963, -13.055], [3.692, 1.411, -12.866], [2.798, 6.9, -12.227], [2.162, 4.689, -10.989], [3.865, 2.221, -10.832], [2.537, 6.292, -10.545], [3.648, 3.926, -10.495], [5.267, 1.771, -10.094], [2.809, 1.661, -9.631], [1.257, 4.214, -9.651], [5.221, 6.399, -9.426], [4.604, 4.706, -8.816], [1.273, 2.459, -8.78], [1.662, 6.244, -8.688], [4.259, 0.824, -8.676], [4.831, 3.027, -7.948], [0.877, 0.707, -7.92], [3.137, 5.442, -7.805], [0.525, 5.431, -7.168], [2.143, 2.89, -7.021], [3.558, 0.684, -6.947], [4.046, 2.604, -6.28], [1.958, 4.638, -6.237], [4.361, 6.171, -6.215], [1.66, 1.06, -6.2], [3.853, 4.349, -5.473], [2.468, 6.547, -5.466], [5.487, 1.823, -5.248], [2.83, 1.824, -4.707], [1.201, 4.34, -4.484], [5.119, 6.544, -4.477], [1.357, 2.582, -3.738], [4.298, 1.05, -3.738], [4.627, 4.682, -3.738], [1.687, 6.214, -3.738], [0.873, 0.713, -2.982], [4.781, 2.919, -2.982], [3.157, 5.448, -2.76], [5.819, 5.448, -2.225], [3.536, 0.713, -2.003], [2.119, 2.919, -2.003], [4.349, 6.214, -1.246], [1.965, 4.682, -1.246], [1.635, 1.05, -1.246], [4.019, 2.582, -1.246], [3.865, 4.345, -0.489], [2.449, 6.551, -0.489], [5.49, 1.816, -0.267], [2.827, 1.816, 0.267], [1.203, 4.345, 0.489], [5.111, 6.551, 0.489], [1.357, 2.582, 1.246], [4.298, 1.05, 1.246], [4.627, 4.682, 1.246], [1.687, 6.214, 1.246], [0.873, 0.713, 2.003], [4.781, 2.919, 2.003], [3.157, 5.448, 2.225], [0.494, 5.448, 2.76], [3.536, 0.713, 2.982], [2.119, 2.919, 2.982], [4.349, 6.214, 3.738], [1.965, 4.682, 3.738], [1.635, 1.05, 3.738], [4.019, 2.582, 3.738], [3.873, 4.336, 4.491], [2.458, 6.548, 4.504], [5.495, 1.817, 4.739], [2.84, 1.825, 5.268], [1.214, 4.312, 5.499], [5.13, 6.539, 5.467], [4.338, 1.054, 6.201], [1.689, 6.211, 6.222], [4.656, 4.619, 6.205], [1.414, 2.549, 6.323], [0.894, 0.698, 7.029], [4.825, 2.903, 7.071], [3.151, 5.335, 7.169], [5.738, 5.428, 7.729], [3.52, 0.729, 7.885], [2.146, 2.907, 8.102], [4.248, 6.262, 8.568], [1.877, 4.749, 8.716], [4.018, 2.472, 8.768], [1.582, 0.943, 8.876], [2.517, 6.418, 9.349], [5.348, 1.463, 9.783], [3.889, 4.042, 9.967], [1.106, 4.12, 10.289], [5.008, 6.357, 10.344], [2.952, 1.538, 10.321], [4.384, 0.708, 11.012], [5.07, 4.744, 11.066], [2.43, 3.227, 11.37], [4.761, 0.82, 13.115], [5.107, 4.507, 13.289], [2.461, 4.454, 13.402], [1.259, 6.301, 13.366], [3.952, 6.376, 13.426], [0.914, 2.553, 13.418], [3.756, 2.652, 13.544], [2.605, 6.246, 15.263], [2.288, 2.674, 15.275], [1.021, 4.517, 15.336], [0.749, 0.864, 15.228], [3.473, 0.772, 15.246], [3.875, 4.417, 15.358], [4.779, 0.818, 17.098], [5.11, 4.447, 17.252], [3.901, 6.321, 17.186], [3.568, 2.695, 17.212], [1.0, 2.578, 17.188], [1.313, 6.211, 17.196], [2.26, 2.592, 19.147], [2.604, 6.295, 19.123], [0.71, 0.898, 19.002], [1.019, 4.5, 19.13], [3.844, 4.349, 19.123], [3.484, 0.775, 18.964]]}}], "notes_on_the_results": {"notes": ["in cell 1 the two interfaces together hold much more O than the semiconductor's formula gives, as the search could add and remove atoms; a real contact with less O to draw on could have another barrier", "at electron barriers under 0.27 eV the Fermi level is inside r²SCAN's own conduction band, whose electrons may hold the barrier up", "a negative interface energy may mean that the two crystals gain by reacting, or may come from where a free chemical potential was put in its range. The barrier is that of the arrangements found, and another search could give a different one", "the search could add or remove atoms at the chemical potentials given, as if from a reservoir, and the interface energy includes what that gained; had the two crystals been their only source, with pure elements left over, the same cells would give 1.38 J/m², or less if those elements reacted in turn"]}, "run_times": ["structure search with the learned potential PET-MAD (124 atoms): 760 s on 16 vCPUs (AMD EPYC).", "r²SCAN relaxation in our DFT code (124 atoms): 263 s on 16 vCPUs (AMD EPYC).", "r²SCAN single point in our DFT code (124 atoms): 351 s on 16 vCPUs (AMD EPYC)."]}